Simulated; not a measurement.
{"formula": "Fe2P3S", "space_group": "Pm", "property": "electric field gradients and quadrupole couplings", "method": {"name": "r²SCAN", "program": "dft", "known_error": "In our tests on 74 crystals, none a known magnet or with a U, 83 quadrupole couplings lay typically 10% from the measured ones, but small ones can be far off, and in four salts with nearly degenerate d orbitals Fe's Mössbauer splittings were mostly 1.6 to 3 times too large."}, "notes": ["The gradients are for atoms at rest. Vzz is the tensor's principal value of largest size. A coupling is the size of eQVzz/h, for the isotope's tabulated quadrupole moment Q (Stone, IAEA, INDC(NDS)-0833, 2021). A site's number counts its element's sites in the structure's order.", "The gradients are those of the magnetic state, whose order, uneven filling of the orbitals or slight distortion can give a site a gradient or an asymmetry that the structure's symmetry forbids. Where it makes a site's atoms differ, the largest is given. An NQR line leaves out the hyperfine field of that order, which would split it.", "The remaining notes are on the crystal's structure and ground state.", "r²SCAN can give a metal moments that are too large, or that the real one lacks, and can choose the wrong order."], "caution": "Some of these results are doubtful; see the notes after them.", "structure": {"cell": {"a": 4.801, "b": 2.915, "c": 5.587, "beta": 90.3}, "sites": [["Fe", "1a", 0, 0, 0], ["Fe", "1b", 0.495, 0.5, 0.4967], ["P", "1a", 0.1712, 0, 0.6271], ["P", "1a", 0.8221, 0, 0.3699], ["P", "1b", 0.6775, 0.5, 0.8622], ["S", "1b", 0.322, 0.5, 0.1233]], "relaxed_in": "r²SCAN", "starting_structure": "a calculated one from the Open Quantum Materials Database"}, "values": {"sites": {"Fe1": {"Vzz_1e21_V_per_m2": -12.1, "asymmetry": 0.53}, "Fe2": {"Vzz_1e21_V_per_m2": 7.63, "asymmetry": 0.12}, "P1": {"Vzz_1e21_V_per_m2": -7.01, "asymmetry": 0.53}, "P2": {"Vzz_1e21_V_per_m2": -7.08, "asymmetry": 0.61}, "P3": {"Vzz_1e21_V_per_m2": -10.0, "asymmetry": 0.67}, "S": {"Vzz_1e21_V_per_m2": 6.01, "asymmetry": 0.86, "Vzz_axis": "towards a neighbouring P", "isotope": "33S", "quadrupole_coupling_size_MHz": 10.1, "highest_NQR_line_MHz": 5.62}}}, "ground_state": {"method": "r²SCAN", "program": "dft", "energy_above_hull_meV_per_atom": 44, "magnetic_order": "ferrimagnetic", "kind_of_order_is_decided_in_this_method": false}, "notes_on_the_results": {"notes": ["By Löwdin's projections, S's p orbital along the axis of Vzz holds 1.33 electrons, and the two across it 1.50 each on average. These counts move charge from anions to cations, so they compare only between sites with like neighbours, and to about 0.03 electron. In our tests an imbalance of under 0.2 electron followed the gradient poorly.", "At Fe1, Fe2, P1, P2 and P3, a coarser mesh of k-points may change the gradient by up to a quarter, or by 0.04 × 10²¹ V/m² where it is small.", "Where the asymmetry is near 1, Vzz's sign and axis say little.", "The remaining notes are on the crystal's structure and ground state.", "The magnetic order is undecided, since the lowest states are too close to rank with confidence."]}, "run_times": {"this_property": ["r²SCAN single point with electric field gradients, 2 runs (6 atoms, spin-polarised): 81 s (2,304 k-points) and 2.9 min (4,800 k-points) on 16 vCPUs (AMD EPYC).", "r²SCAN single point (6 atoms, 1,080 k-points, spin-polarised): 53 s on 16 vCPUs (AMD EPYC).", "Together these used 82 vCPU-minutes."]}}